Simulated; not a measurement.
{"material": "amorphous Al₆₅Si₃₅ oxynitride with 20% N", "nominal_atomic_percent": {"Al": 25.77, "N": 12.07, "O": 48.29, "Si": 13.87}, "how_its_cells_were_made": "The learned potential PET-MAD-S 1.6 cooled 6 melts of about 101 atoms (starting temperature 3700 to 4300 K) at 82 to 95 K/ps, with its pressure corrected to DFT's, to 45% of their starting temperature, and then to 300 K in a few ps. VASP, in r²SCAN+rVV10 without spin, then relaxed each glass's atoms and volume at 0 K. Springs kept the hot anions from pairing. So fast a quench leaves more disorder than a real glass has, and the composition may really crystallise or unmix.", "cell": "Number 6 of 6. One cell's values scatter about the glass's.", "atoms_in_the_cell": {"Al": 26, "N": 12, "O": 49, "Si": 14}, "structure": {"method": "A learned potential's quench, last relaxed in r²SCAN+rVV10 by our DFT code.", "cubic_cell_side_angstrom": 10.443, "positions_angstrom": {"Al": [[5.49, 1.86, 0.4], [4.83, 6.09, 8.94], [7.24, 4.36, 9.7], [1.81, 9.54, 7.24], [7.13, 2.21, 4.7], [10.02, 3.51, 9.84], [2.76, 7.7, 9.38], [2.3, 4.5, 8.53], [1.08, 10.29, 2.97], [7.64, 7.26, 8.65], [8.25, 0.67, 9.87], [6.86, 8.44, 6.44], [0.22, 0.4, 0.39], [1.31, 5.06, 3.33], [0.62, 3.83, 6.69], [1.73, 7.89, 1.78], [8.96, 6.26, 6.16], [8.71, 4.52, 4.31], [9.76, 0.69, 5.88], [9.7, 8.0, 0.41], [4.65, 6.01, 3.37], [3.34, 10.2, 0.78], [7.08, 6.71, 3.67], [4.3, 0.42, 3.27], [10.3, 2.16, 3.34], [9.95, 8.53, 8.0]], "N": [[7.49, 4.02, 5.88], [7.73, 1.44, 6.35], [2.27, 8.2, 6.09], [5.16, 4.78, 7.58], [6.58, 6.15, 9.8], [0.83, 0.98, 4.54], [5.84, 3.24, 9.78], [7.22, 6.57, 6.94], [5.86, 6.8, 2.25], [2.9, 5.79, 9.75], [3.27, 2.95, 8.76], [8.48, 6.92, 1.37]], "O": [[1.34, 8.49, 8.64], [0.05, 1.09, 2.02], [1.33, 6.11, 4.67], [0.62, 3.89, 8.47], [4.26, 0.79, 10.04], [5.87, 9.83, 6.69], [9.3, 7.31, 9.23], [9.65, 1.77, 10.04], [1.87, 0.69, 10.17], [3.83, 9.81, 4.56], [6.95, 8.41, 4.65], [5.83, 3.17, 4.14], [3.55, 1.99, 4.14], [8.91, 10.19, 4.61], [9.36, 9.74, 10.11], [1.3, 3.28, 3.58], [2.7, 0.33, 2.3], [7.03, 0.65, 8.73], [10.04, 4.92, 2.77], [8.76, 2.69, 3.93], [2.14, 6.03, 2.06], [9.89, 4.76, 5.8], [1.71, 8.64, 3.44], [8.14, 8.75, 7.64], [3.81, 4.48, 3.12], [8.38, 3.64, 8.46], [6.96, 0.8, 0.75], [0.76, 6.95, 0.45], [7.61, 4.86, 2.84], [5.82, 5.84, 4.82], [7.64, 9.42, 2.43], [0.9, 4.19, 0.49], [6.41, 0.62, 4.0], [6.67, 8.58, 0.22], [10.32, 7.22, 6.71], [0.06, 10.02, 7.08], [4.78, 2.1, 2.02], [2.03, 3.03, 6.07], [5.32, 1.99, 7.31], [8.67, 4.33, 0.41], [8.58, 6.38, 4.49], [0.46, 9.19, 1.44], [4.98, 9.93, 1.82], [3.7, 7.23, 3.99], [2.8, 0.41, 7.74], [4.31, 7.69, 8.59], [2.94, 8.49, 0.57], [9.9, 2.41, 6.64], [1.86, 5.47, 7.08]], "Si": [[8.34, 2.96, 6.93], [1.42, 6.74, 6.13], [8.78, 5.3, 1.79], [6.29, 5.21, 6.3], [6.43, 0.77, 7.26], [4.92, 3.22, 8.31], [2.01, 2.22, 4.72], [1.69, 5.57, 0.51], [2.96, 1.31, 9.04], [6.52, 9.76, 1.33], [7.49, 9.83, 4.0], [4.53, 3.08, 3.3], [6.79, 7.02, 0.89], [2.96, 8.48, 4.58]]}}, "density": {"method": "The volume that VASP's r²SCAN+rVV10 gave after the learned potential's quench.", "known_error": "It was 4% from the measured density (root mean square) in 45 oxide glasses and dense films.", "g_per_cm3": 2.98}, "thermal_conductivity": {"method": "Calculated by the harmonic theory of Allen and Feldman, in r²SCAN+rVV10 without spin, by our plane-wave PAW DFT code. That relaxed the cell's atoms again at its volume, to 0.003 eV/Å, and found its force constants by perturbation theory, at 500 eV and Γ. They were interpolated to 4×4×4 wavevectors, with the long-ranged forces of the Born charges. A mode's diffusivity sums its couplings to the others by the heat flux, and we gave that sum's delta function a Gaussian's standard deviation of 1.6 meV, which is four spacings of the lower half of the modes. The modes have Bose–Einstein statistics, and the structure is frozen at every temperature. Anharmonicity, the long free paths of sound waves, any electrons' heat and a film's interfaces are left out.", "known_error": "It usually reads low, and it failed its check on films. For about 55 bulk oxide glasses at room temperature, it gave a median 0.8 of the measured value, and 0.65 to 1.1 for eight in ten. About a quarter of those were measured as diffusivities, which we multiplied by our own heat capacities. For 19 oxide and nitride films the median was 0.8 too, but that range was 0.5 to 1.6, and it predicted the changes between one laboratory's films no better than assuming none. In–Zn and In–Ga–Zn oxides read 0.45 to 0.75, and no oxide of Hf or Zr could be checked. Other temperatures are nearly unchecked, and the cold values can be much lower still, as Si₃N₄'s was at 100 K.", "at_300_k_w_per_m_k": 1.31, "along_x_y_and_z_at_300_k_w_per_m_k": [1.19, 1.44, 1.3], "by_temperature_w_per_m_k": {"100 K": 0.516, "150 K": 0.806, "200 K": 1.03, "250 K": 1.19, "300 K": 1.31, "400 K": 1.47, "500 K": 1.56, "600 K": 1.62}}, "dielectric_response": {"method": "Perturbation theory in r²SCAN+rVV10 by our DFT code, on a shifted 2×2×2 mesh, with the ions' part from the harmonic modes at Γ. One soft mode can dominate that part in a cell.", "known_error": "These weren't themselves checked against measurements. In 356 oxide cells both constants were a median 2% above those of a method in VASP, whose static constant erred by about 25% against measured oxides. That one was 1.6 to 1.8 times too high for five of nine films with much La or Zr, and only 0.4 to 0.6 of the four highest measured constants, those of Nb₂O₅, SrTa₂O₆, LaLuO₃ and a bismuth borate.", "electronic_dielectric_constant": 2.94, "static_dielectric_constant": 8.27, "mean_born_charges_e": {"Al": 2.8, "N": -2.16, "O": -1.85, "Si": 3.11}}, "run_times": ["r²SCAN+rVV10 relaxation, perturbation theory with a field and Allen–Feldman sums in our DFT code (101 atoms): 330 s on 16 vCPUs (AMD EPYC)."]}